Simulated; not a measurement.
{"formula": "Ti4Co3Ir", "space_group": "R-3m", "property": "magnetic moments under pressure", "method": {"name": "r²SCAN, from cells of slightly less and more volume with the shape and atoms relaxed, at 0 K", "program": "dft", "known_error": "In our tests of r²SCAN on three strongly magnetic metals, the net moment's fall with pressure was within 12% of the measured one in two of them, but three times too small in YFe₂, and in 29 crystals whose d ln m/d ln V was 1 or more, another meta-GGA found no magnetic order in half, and typically differed by a factor of two in the rest."}, "notes": ["The values leave out spin–orbit coupling.", "The remaining notes are on the crystal's structure and ground state.", "r²SCAN can give a metal moments that are too large, or that the real one lacks, and can choose the wrong order."], "values": {"log_moment_slope_with_log_volume": 1.84, "hydrostatic_bulk_modulus_GPa": 181}, "structure": {"cell": {"a": 4.272, "c": 20.971}, "sites": [["Ti", "6c", 0, 0, 0.1226], ["Ti", "6c", 0, 0, 0.3726], ["Co", "3a", 0, 0, 0], ["Co", "6c", 0, 0, 0.2499], ["Ir", "3b", 0, 0, 0.5]], "relaxed_in": "r²SCAN", "starting_structure": "a calculated one from the Alexandria database"}, "ground_state": {"method": "r²SCAN", "program": "dft", "energy_above_hull_meV_per_atom": 0, "magnetic_order": "ferromagnetic"}, "notes_on_the_results": {"notes": ["With 2% less and more volume (steps of 0.02 in ln V), and the shape and atoms relaxed, in the same magnetic order, the pressure changes by +3.78 and −3.47 GPa, which is a bulk modulus of 181 GPa. Each 1% of volume changes a by 0.33% and c by 0.35%.", "The integral of the spin density's size, which is 0.73 μB per atom, changes by −3.68% when squeezed and by +3.69% when stretched, so d ln m/d ln V is 1.84. The net moment changes by −0.005 and +0.006 μB per formula unit."]}, "run_times": {"this_property": ["r²SCAN relaxation in a fixed cell, 5 runs (8 atoms, 864 k-points, spin-polarised): from 14 s (1 step) to 24 s (3 steps) on 16 vCPUs (AMD EPYC), summing to 99 s."]}}